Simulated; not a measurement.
{"formula": "Sc2MgIr4Al", "space_group": "P4/mmm", "property": "plasma frequency and Fermi velocity", "method": {"name": "r²SCAN", "program": "The DFT code and BoltzTraP2 26.3.1", "known_error": "In our tests on 28 metals, its plasma frequencies missed the measured ones by 13% in the median and were mostly too high, most of all in the magnets Fe and FeSn, at 1.7 and 2.6 times the measured."}, "notes": ["BoltzTraP2 interpolated the bands from 168 irreducible k-points. The sums over the Fermi surface are at 300 K, without spin–orbit coupling. The plasma frequency is Drude's, unscreened. All electrons are taken to have one mean free path λ, which isn't calculated. Correlations that make electrons heavier are left out."], "values": {"plasma_frequency_eV": 5.46, "rms_fermi_velocity_1e5_m_per_s": 7.33, "resistivity_times_mean_free_path_1e-16_ohm_m2": 13.0, "lowest_plasma_frequency_eV": 5.42, "highest_plasma_frequency_eV": 5.54, "resistivity_times_mean_free_path_along_best_axis_1e-16_ohm_m2": 12.5, "resistivity_times_mean_free_path_along_worst_axis_1e-16_ohm_m2": 13.3}, "structure": {"cell": {"a": 4.417, "c": 6.27}, "sites": [["Sc", "1a", 0, 0, 0], ["Sc", "1d", 0.5, 0.5, 0.5], ["Mg", "1b", 0, 0, 0.5], ["Ir", "4i", 0, 0.5, 0.243], ["Al", "1c", 0.5, 0.5, 0]], "relaxed_in": "r²SCAN", "starting_structure": "a calculated one from the Open Quantum Materials Database"}, "ground_state": {"method": "r²SCAN", "program": "dft", "energy_above_hull_meV_per_atom": 23, "magnetic_order": "none"}, "notes_on_the_results": {"notes": ["The plasma frequency is 5.42 eV in the ab plane and 5.54 along c, with a root mean square of 5.46. On their own k-mesh, these sums have 0.32 states per eV and atom at the Fermi level.", "The resistivity times λ is 13.3 × 10⁻¹⁶ Ω m² in the ab plane and 12.5 along c, with a harmonic mean of 13.0."]}, "run_times": {"this_property": ["r²SCAN single point with band energies, 2 runs (8 atoms, 392 k-points): 12 s (bands at 72 k-points) and 15 s (bands at 168 k-points) on 4 vCPUs (AMD EPYC).", "r²SCAN single point with band energies (8 atoms, 392 k-points, bands at 320 k-points): 10 s on 16 vCPUs (AMD EPYC).", "BoltzTraP2, band interpolation and Boltzmann transport, 2 runs (8 atoms, 5 bands): 9 s (72 irreducible k-points) and 9 s (168 irreducible k-points) on 4 vCPUs (AMD EPYC).", "Together these used 5.7 vCPU-minutes."]}}